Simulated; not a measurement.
{"material": "amorphous B₀.₈Hf₀.₂O₁.₃₇N₀.₁₅ on GaN", "family": "amorphous insulators on GaN and silicon carbide", "design": {"channel": "GaN", "host": "B", "guest": "Hf", "share": 0.2, "nitrogen": 0.1}, "what": "one periodic stack of amorphous B₀.₈Hf₀.₂O₁.₃₇N₀.₁₅ and GaN(0001), with two interfaces", "formula": "Ga120Hf10B40H18N128O77", "method": "Quenched from the melt with the learned potential PET-MAD, and partly relaxed in r²SCAN with the channel's inner planes held. The barriers use this stack's line-up, HSE06 edges for the channel, and dielectric-dependent PBE0 edges for the vibrating glass. The channel is two mirrored halves, whose backs are capped with hydrogen and face each other across a gap.", "check_against_measurements": {"summary": "Barriers for holes were compared with 18 photoemission values from three groups, mostly of simple oxides on GaN. A change of insulator within one group's values was 0.63 eV off, against 1.03 eV for predicting no change, but among the metal oxides alone it was hardly better than predicting no change. Barriers for electrons failed the same check (1.6 eV off, no better than no change), and oxynitrides, the interface's own dipole and the other properties are unchecked.", "properties": {"barrier for holes": {"bar": "missed, with an error in a change of 0.63 eV, where 0.5 was allowed and predicting no change gives 1.03", "least_change_taken_as_resolved": "0.65 eV"}}, "failed": {"barrier for electrons": "an error in a change of 1.63 eV, against a bar of 0.50 and 1.60 for predicting no change"}}, "known_limit": "Against 12 measured cases on GaN and SiC, ten of this method's conduction edges were within about 0.8 eV, as often high as low. MgO's was about 3 eV too low, and that of an oxide of Al and Ti 1.5 eV too high. So a change in the barrier for electrons between insulators was no better than predicting none.", "caveats": ["By our own rule, a cell is partly crystallised if its cations' strongest Bragg peak is over half a perfect crystal's. Glassy ones have 0.15 to 0.4 of it, and some lie between.", "The hybrid's gaps of these glasses can miss those of real films by about 2 eV either way. Silica's is 9.9 eV against a measured 8.9 (Afanas'ev and Stesmans, 2000), and MgO's barriers on GaN are 2.3 eV for holes and 0.1 for electrons, against a measured 1.2 and 2.8 (Supardan and colleagues, 2019)."], "quench_ps": 13.8, "partly_crystallised": false, "strongest_bragg_peak_of_the_cations": 0.191, "barriers_ev": {"electrons": 3.831, "holes": 1.006}, "r2scan_gap_at_one_k_point_ev": 1.764, "largest_force_left_ev_angstrom": 0.446, "structure_from_learned_potential": {"lattice_angstrom": [[9.567, 5.524, 0.0], [-9.567, 5.524, 0.0], [0.0, 0.0, 48.146]], "sites_fractional": [["Ga", 0.9987, 0.5033, 0.5815], ["Ga", 0.1682, 0.8336, 0.5835], ["Ga", 0.9967, 0.9953, 0.5812], ["Ga", 0.1737, 0.3346, 0.5839], ["Ga", 0.3291, 0.6654, 0.584], ["Ga", 0.333, 0.1642, 0.583], ["Ga", 0.5017, 0.4962, 0.582], ["Ga", 0.6694, 0.8329, 0.5832], ["Ga", 0.5026, 0.9985, 0.5762], ["Ga", 0.6651, 0.3307, 0.5835], ["Ga", 0.8329, 0.6637, 0.582], ["Ga", 0.837, 0.1636, 0.5831], ["N", 0.1661, 0.6684, 0.5689], ["N", 0.3353, 0.9994, 0.569], ["N", 0.168, 0.166, 0.5695], ["N", 0.3355, 0.5023, 0.57], ["N", 0.4989, 0.8294, 0.5699], ["N", 0.4984, 0.3268, 0.5692], ["N", 0.6678, 0.6662, 0.5695], ["N", 0.8322, 0.9984, 0.5684], ["N", 0.6701, 0.1656, 0.5692], ["N", 0.8289, 0.4946, 0.5688], ["N", 0.0021, 0.8304, 0.5692], ["N", 0.0046, 0.3357, 0.5713], ["Ga", 0.1669, 0.6674, 0.5288], ["Ga", 0.3319, 0.9999, 0.5281], ["Ga", 0.1671, 0.1671, 0.529], ["Ga", 0.3333, 0.5002, 0.5293], ["Ga", 0.4998, 0.8308, 0.5285], ["Ga", 0.4998, 0.3322, 0.5289], ["Ga", 0.667, 0.6667, 0.529], ["Ga", 0.833, 0.9998, 0.5285], ["Ga", 0.6688, 0.1684, 0.5283], ["Ga", 0.8326, 0.4993, 0.5286], ["Ga", 0.0004, 0.8327, 0.5288], ["Ga", 0.0013, 0.3339, 0.5295], ["N", 0.0, 0.5, 0.5155], ["N", 0.1667, 0.8333, 0.5155], ["N", 0.0, 0.0, 0.5155], ["N", 0.1667, 0.3333, 0.5155], ["N", 0.3333, 0.6667, 0.5155], ["N", 0.3333, 0.1667, 0.5155], ["N", 0.5, 0.5, 0.5155], ["N", 0.6667, 0.8333, 0.5155], ["N", 0.5, 0.0, 0.5155], ["N", 0.6667, 0.3333, 0.5155], ["N", 0.8333, 0.6667, 0.5155], ["N", 0.8333, 0.1667, 0.5155], ["Ga", 0.0, 0.5, 0.4749], ["Ga", 0.1667, 0.8333, 0.4749], ["Ga", 0.0, 0.0, 0.4749], ["Ga", 0.1667, 0.3333, 0.4749], ["Ga", 0.3333, 0.6667, 0.4749], ["Ga", 0.3333, 0.1667, 0.4749], ["Ga", 0.5, 0.5, 0.4749], ["Ga", 0.6667, 0.8333, 0.4749], ["Ga", 0.5, 0.0, 0.4749], ["Ga", 0.6667, 0.3333, 0.4749], ["Ga", 0.8333, 0.6667, 0.4749], ["Ga", 0.8333, 0.1667, 0.4749], ["N", 0.1667, 0.6667, 0.4616], ["N", 0.3333, 1.0, 0.4616], ["N", 0.1667, 0.1667, 0.4616], ["N", 0.3333, 0.5, 0.4616], ["N", 0.5, 0.8333, 0.4616], ["N", 0.5, 0.3333, 0.4616], ["N", 0.6667, 0.6667, 0.4616], ["N", 0.8333, 1.0, 0.4616], ["N", 0.6667, 0.1667, 0.4616], ["N", 0.8333, 0.5, 0.4616], ["N", 0.0, 0.8333, 0.4616], ["N", 1.0, 0.3333, 0.4616], ["Ga", 0.1667, 0.6667, 0.4209], ["Ga", 0.3333, 1.0, 0.4209], ["Ga", 0.1667, 0.1667, 0.4209], ["Ga", 0.3333, 0.5, 0.4209], ["Ga", 0.5, 0.8333, 0.4209], ["Ga", 0.5, 0.3333, 0.4209], ["Ga", 0.6667, 0.6667, 0.4209], ["Ga", 0.8333, 1.0, 0.4209], ["Ga", 0.6667, 0.1667, 0.4209], ["Ga", 0.8333, 0.5, 0.4209], ["Ga", 0.0, 0.8333, 0.4209], ["Ga", 1.0, 0.3333, 0.4209], ["N", 0.0, 0.5, 0.4076], ["N", 0.1667, 0.8333, 0.4076], ["N", 0.0, 0.0, 0.4076], ["N", 0.1667, 0.3333, 0.4076], ["N", 0.3333, 0.6667, 0.4076], ["N", 0.3333, 0.1667, 0.4076], ["N", 0.5, 0.5, 0.4076], ["N", 0.6667, 0.8333, 0.4076], ["N", 0.5, 0.0, 0.4076], ["N", 0.6667, 0.3333, 0.4076], ["N", 0.8333, 0.6667, 0.4076], ["N", 0.8333, 0.1667, 0.4076], ["Ga", 0.0, 0.5, 0.367], ["Ga", 0.1667, 0.8333, 0.367], ["Ga", 0.0, 0.0, 0.367], ["Ga", 0.1667, 0.3333, 0.367], ["Ga", 0.3333, 0.6667, 0.367], ["Ga", 0.3333, 0.1667, 0.367], ["Ga", 0.5, 0.5, 0.367], ["Ga", 0.6667, 0.8333, 0.367], ["Ga", 0.5, 0.0, 0.367], ["Ga", 0.6667, 0.3333, 0.367], ["Ga", 0.8333, 0.6667, 0.367], ["Ga", 0.8333, 0.1667, 0.367], ["N", 0.1667, 0.6667, 0.3537], ["N", 0.3333, 1.0, 0.3537], ["N", 0.1667, 0.1667, 0.3537], ["N", 0.3333, 0.5, 0.3537], ["N", 0.5, 0.8333, 0.3537], ["N", 0.5, 0.3333, 0.3537], ["N", 0.6667, 0.6667, 0.3537], ["N", 0.8333, 1.0, 0.3537], ["N", 0.6667, 0.1667, 0.3537], ["N", 0.8333, 0.5, 0.3537], ["N", 0.0, 0.8333, 0.3537], ["N", 1.0, 0.3333, 0.3537], ["H", 0.3333, 1.0, 0.3325], ["H", 0.1667, 0.1667, 0.3325], ["H", 0.3333, 0.5, 0.3325], ["H", 0.5, 0.8333, 0.3325], ["H", 0.6667, 0.6667, 0.3325], ["H", 0.6667, 0.1667, 0.3325], ["H", 0.8333, 0.5, 0.3325], ["H", 0.0, 0.8333, 0.3325], ["H", 1.0, 0.3333, 0.3325], ["Ga", 0.9984, 0.5063, 0.0039], ["Ga", 0.1629, 0.8351, 0.9997], ["Ga", 0.9859, 0.9887, 0.9975], ["Ga", 0.1626, 0.3312, 0.0052], ["Ga", 0.3184, 0.6583, 0.9996], ["Ga", 0.3343, 0.1672, 0.9995], ["Ga", 0.5045, 0.5045, 0.9993], ["Ga", 0.6584, 0.8358, 0.9998], ["Ga", 0.4885, 0.9924, 0.0003], ["Ga", 0.6635, 0.3332, 0.0064], ["Ga", 0.8261, 0.6617, 0.9988], ["Ga", 0.837, 0.1683, 0.0009], ["N", 0.1633, 0.6709, 0.0149], ["N", 0.3298, 0.0009, 0.0142], ["N", 0.1595, 0.1604, 0.0109], ["N", 0.3331, 0.4975, 0.0125], ["N", 0.4864, 0.8248, 0.0134], ["N", 0.4979, 0.3356, 0.0139], ["N", 0.6663, 0.6727, 0.013], ["N", 0.8286, 0.9986, 0.0138], ["N", 0.6639, 0.1634, 0.0118], ["N", 0.8296, 0.4974, 0.0156], ["N", 0.9934, 0.8275, 0.0128], ["N", 0.0005, 0.3391, 0.0144], ["Ga", 0.1677, 0.6688, 0.0547], ["Ga", 0.3327, 0.9994, 0.0541], ["Ga", 0.1652, 0.1636, 0.0537], ["Ga", 0.3351, 0.5015, 0.0541], ["Ga", 0.4984, 0.8318, 0.0538], ["Ga", 0.4983, 0.3338, 0.0547], ["Ga", 0.6677, 0.6684, 0.0535], ["Ga", 0.8331, 0.9986, 0.0539], ["Ga", 0.6662, 0.1647, 0.0543], ["Ga", 0.8338, 0.5015, 0.0556], ["Ga", 0.9993, 0.8322, 0.0533], ["Ga", 0.9994, 0.334, 0.0552], ["N", 0.0, 0.5, 0.0672], ["N", 0.1667, 0.8333, 0.0672], ["N", 0.0, 0.0, 0.0672], ["N", 0.1667, 0.3333, 0.0672], ["N", 0.3333, 0.6667, 0.0672], ["N", 0.3333, 0.1667, 0.0672], ["N", 0.5, 0.5, 0.0672], ["N", 0.6667, 0.8333, 0.0672], ["N", 0.5, 0.0, 0.0672], ["N", 0.6667, 0.3333, 0.0672], ["N", 0.8333, 0.6667, 0.0672], ["N", 0.8333, 0.1667, 0.0672], ["Ga", 0.0, 0.5, 0.1079], ["Ga", 0.1667, 0.8333, 0.1079], ["Ga", 0.0, 0.0, 0.1079], ["Ga", 0.1667, 0.3333, 0.1079], ["Ga", 0.3333, 0.6667, 0.1079], ["Ga", 0.3333, 0.1667, 0.1079], ["Ga", 0.5, 0.5, 0.1079], ["Ga", 0.6667, 0.8333, 0.1079], ["Ga", 0.5, 0.0, 0.1079], ["Ga", 0.6667, 0.3333, 0.1079], ["Ga", 0.8333, 0.6667, 0.1079], ["Ga", 0.8333, 0.1667, 0.1079], ["N", 0.1667, 0.6667, 0.1212], ["N", 0.3333, 1.0, 0.1212], ["N", 0.1667, 0.1667, 0.1212], ["N", 0.3333, 0.5, 0.1212], ["N", 0.5, 0.8333, 0.1212], ["N", 0.5, 0.3333, 0.1212], ["N", 0.6667, 0.6667, 0.1212], ["N", 0.8333, 1.0, 0.1212], ["N", 0.6667, 0.1667, 0.1212], ["N", 0.8333, 0.5, 0.1212], ["N", 0.0, 0.8333, 0.1212], ["N", 1.0, 0.3333, 0.1212], ["Ga", 0.1667, 0.6667, 0.1618], ["Ga", 0.3333, 1.0, 0.1618], ["Ga", 0.1667, 0.1667, 0.1618], ["Ga", 0.3333, 0.5, 0.1618], ["Ga", 0.5, 0.8333, 0.1618], ["Ga", 0.5, 0.3333, 0.1618], ["Ga", 0.6667, 0.6667, 0.1618], ["Ga", 0.8333, 1.0, 0.1618], ["Ga", 0.6667, 0.1667, 0.1618], ["Ga", 0.8333, 0.5, 0.1618], ["Ga", 0.0, 0.8333, 0.1618], ["Ga", 1.0, 0.3333, 0.1618], ["N", 0.0, 0.5, 0.1751], ["N", 0.1667, 0.8333, 0.1751], ["N", 0.0, 0.0, 0.1751], ["N", 0.1667, 0.3333, 0.1751], ["N", 0.3333, 0.6667, 0.1751], ["N", 0.3333, 0.1667, 0.1751], ["N", 0.5, 0.5, 0.1751], ["N", 0.6667, 0.8333, 0.1751], ["N", 0.5, 0.0, 0.1751], ["N", 0.6667, 0.3333, 0.1751], ["N", 0.8333, 0.6667, 0.1751], ["N", 0.8333, 0.1667, 0.1751], ["Ga", 0.0, 0.5, 0.2158], ["Ga", 0.1667, 0.8333, 0.2158], ["Ga", 0.0, 0.0, 0.2158], ["Ga", 0.1667, 0.3333, 0.2158], ["Ga", 0.3333, 0.6667, 0.2158], ["Ga", 0.3333, 0.1667, 0.2158], ["Ga", 0.5, 0.5, 0.2158], ["Ga", 0.6667, 0.8333, 0.2158], ["Ga", 0.5, 0.0, 0.2158], ["Ga", 0.6667, 0.3333, 0.2158], ["Ga", 0.8333, 0.6667, 0.2158], ["Ga", 0.8333, 0.1667, 0.2158], ["N", 0.1667, 0.6667, 0.2291], ["N", 0.3333, 1.0, 0.2291], ["N", 0.1667, 0.1667, 0.2291], ["N", 0.3333, 0.5, 0.2291], ["N", 0.5, 0.8333, 0.2291], ["N", 0.5, 0.3333, 0.2291], ["N", 0.6667, 0.6667, 0.2291], ["N", 0.8333, 1.0, 0.2291], ["N", 0.6667, 0.1667, 0.2291], ["N", 0.8333, 0.5, 0.2291], ["N", 0.0, 0.8333, 0.2291], ["N", 1.0, 0.3333, 0.2291], ["H", 0.3333, 1.0, 0.2503], ["H", 0.1667, 0.1667, 0.2503], ["H", 0.3333, 0.5, 0.2503], ["H", 0.5, 0.8333, 0.2503], ["H", 0.6667, 0.6667, 0.2503], ["H", 0.6667, 0.1667, 0.2503], ["H", 0.8333, 0.5, 0.2503], ["H", 0.0, 0.8333, 0.2503], ["H", 1.0, 0.3333, 0.2503], ["O", 0.227, 0.0783, 0.8655], ["O", 0.9727, 0.6422, 0.6593], ["O", 0.9403, 0.9144, 0.9624], ["O", 0.1209, 0.539, 0.7569], ["B", 0.4558, 0.4842, 0.8546], ["O", 0.0141, 0.6712, 0.8015], ["B", 0.6663, 0.8661, 0.7703], ["N", 0.9107, 0.0543, 0.9263], ["O", 0.2813, 0.7953, 0.7285], ["O", 0.5664, 0.2774, 0.7297], ["B", 0.8935, 0.5665, 0.9494], ["O", 0.825, 0.8175, 0.8494], ["N", 0.8199, 0.4602, 0.7247], ["O", 0.377, 0.5139, 0.6514], ["B", 0.6047, 0.3742, 0.8505], ["B", 0.4982, 0.5427, 0.6389], ["B", 0.4992, 0.7123, 0.8781], ["O", 0.8026, 0.5377, 0.7752], ["B", 0.1235, 0.5633, 0.9502], ["O", 0.9964, 0.5525, 0.6192], ["O", 0.4869, 0.9777, 0.9614], ["O", 0.892, 0.8302, 0.9157], ["B", 0.7307, 0.7875, 0.6888], ["O", 0.6392, 0.8775, 0.9636], ["N", 0.7857, 0.577, 0.9627], ["B", 0.0761, 0.2996, 0.675], ["O", 0.5031, 0.2575, 0.8391], ["B", 0.6544, 0.5503, 0.9481], ["O", 0.9606, 0.2555, 0.9006], ["O", 0.6163, 0.6547, 0.6491], ["O", 0.9585, 0.2505, 0.7577], ["N", 0.3531, 0.3838, 0.8374], ["B", 0.9918, 0.5193, 0.9082], ["O", 0.2907, 0.7848, 0.8047], ["O", 0.6101, 0.7575, 0.7028], ["O", 0.3709, 0.1693, 0.9631], ["O", 0.7318, 0.384, 0.8554], ["Hf", 0.3069, 0.008, 0.9393], ["O", 0.28, 0.7975, 0.6747], ["O", 0.1671, 0.0188, 0.672], ["O", 0.1863, 0.0442, 0.9142], ["B", 0.9185, 0.9319, 0.9353], ["B", 0.9089, 0.2933, 0.823], ["O", 0.6514, 0.5527, 0.9198], ["O", 0.3073, 0.1121, 0.622], ["B", 0.9379, 0.3158, 0.8781], ["O", 0.2318, 0.9421, 0.7563], ["O", 0.3454, 0.1842, 0.7491], ["O", 0.4097, 0.9864, 0.9058], ["O", 0.5442, 0.7904, 0.7775], ["B", 0.9791, 0.1407, 0.9033], ["Hf", 0.1306, 0.1219, 0.6427], ["B", 0.2582, 0.7084, 0.7047], ["O", 0.9983, 0.5489, 0.9644], ["O", 0.8135, 0.736, 0.6981], ["O", 0.2327, 0.5828, 0.9652], ["O", 0.7435, 0.985, 0.8513], ["B", 0.6878, 0.7949, 0.6433], ["B", 0.8538, 0.1658, 0.6474], ["O", 0.8301, 0.161, 0.6202], ["O", 0.2065, 0.3152, 0.6218], ["O", 0.2072, 0.2951, 0.6711], ["O", 0.976, 0.1746, 0.6584], ["Hf", 0.7731, 0.6775, 0.8909], ["B", 0.3137, 0.991, 0.6311], ["B", 0.2901, 0.8979, 0.8052], ["B", 0.4269, 0.8902, 0.8955], ["B", 0.8774, 0.8378, 0.8208], ["O", 0.4336, 0.5801, 0.8686], ["O", 0.0635, 0.1243, 0.8851], ["B", 0.8562, 0.5591, 0.7492], ["O", 0.1423, 0.8843, 0.7103], ["O", 0.2232, 0.4814, 0.813], ["O", 0.1131, 0.6041, 0.6997], ["O", 0.1284, 0.4298, 0.6555], ["O", 0.297, 0.0144, 0.809], ["B", 0.4144, 0.8988, 0.6666], ["O", 0.9657, 0.6878, 0.7426], ["O", 0.0347, 0.3149, 0.7007], ["N", 0.4406, 0.7892, 0.8864], ["O", 0.8269, 0.7145, 0.8069], ["O", 0.9149, 0.1896, 0.9664], ["B", 0.2174, 0.8673, 0.7333], ["B", 0.8535, 0.486, 0.867], ["B", 0.8446, 0.1119, 0.9439], ["O", 0.1657, 0.2378, 0.8087], ["O", 0.2914, 0.6606, 0.6207], ["O", 0.3609, 0.1028, 0.7041], ["B", 0.4255, 0.189, 0.7271], ["O", 0.5373, 0.5218, 0.9623], ["B", 0.2254, 0.0075, 0.6949], ["N", 0.946, 0.4494, 0.882], ["O", 0.2107, 0.8621, 0.6219], ["O", 0.7711, 0.872, 0.6653], ["O", 0.6584, 0.3523, 0.6849], ["B", 0.7419, 0.867, 0.8586], ["O", 0.5833, 0.4849, 0.8601], ["O", 0.66, 0.3079, 0.6208], ["O", 0.5206, 0.887, 0.6786], ["O", 0.7668, 0.1793, 0.6656], ["O", 0.1062, 0.0666, 0.7608], ["O", 0.9517, 0.9673, 0.8122], ["N", 0.4305, 0.0111, 0.6484], ["Hf", 0.6163, 0.212, 0.6549], ["Hf", 0.949, 0.6735, 0.7014], ["B", 0.2451, 0.3999, 0.6481], ["O", 0.9065, 0.5627, 0.9212], ["B", 0.8865, 0.6446, 0.7946], ["O", 0.9516, 0.4105, 0.8104], ["B", 0.6784, 0.3609, 0.7127], ["O", 0.7089, 0.0861, 0.9391], ["O", 0.5048, 0.463, 0.6184], ["O", 0.9925, 0.9904, 0.6184], ["B", 0.2219, 0.0638, 0.7557], ["Hf", 0.1581, 0.6232, 0.6498], ["O", 0.8824, 0.6195, 0.8685], ["O", 0.1837, 0.8494, 0.9621], ["Hf", 0.9758, 0.1093, 0.7803], ["O", 0.1078, 0.5391, 0.9224], ["B", 0.9268, 0.6166, 0.632], ["B", 0.8287, 0.1111, 0.8398], ["Hf", 0.9916, 0.3982, 0.7313], ["B", 0.6079, 0.9746, 0.9538], ["N", 0.9005, 0.2467, 0.8518], ["B", 0.498, 0.7707, 0.695], ["O", 0.8463, 0.6566, 0.6198], ["O", 0.8464, 0.1497, 0.8113], ["Hf", 0.3001, 0.1769, 0.8311], ["O", 0.366, 0.674, 0.703], ["O", 0.7966, 0.9506, 0.7647], ["B", 0.1588, 0.079, 0.889], ["O", 0.67, 0.8521, 0.6202], ["B", 0.2454, 0.3765, 0.8194], ["Hf", 0.132, 0.5789, 0.7958], ["O", 0.6523, 0.7773, 0.879]]}, "structure_after_r2scan": {"lattice_angstrom": [[9.567, 5.524, 0.0], [-9.567, 5.524, 0.0], [0.0, 0.0, 48.146]], "sites_fractional": [["Ga", 0.0005, 0.5046, 0.5816], ["Ga", 0.1698, 0.8354, 0.5835], ["Ga", 0.9985, 0.9975, 0.5819], ["Ga", 0.1732, 0.3348, 0.5846], ["Ga", 0.3297, 0.6658, 0.5839], ["Ga", 0.3345, 0.1655, 0.5831], ["Ga", 0.5029, 0.4973, 0.582], ["Ga", 0.6718, 0.8362, 0.5833], ["Ga", 0.5034, 0.9994, 0.5776], ["Ga", 0.6673, 0.3328, 0.5833], ["Ga", 0.8348, 0.6654, 0.5824], ["Ga", 0.8402, 0.1675, 0.5826], ["N", 0.1677, 0.6703, 0.5688], ["N", 0.3371, 0.001, 0.5689], ["N", 0.1696, 0.1677, 0.5696], ["N", 0.3362, 0.5022, 0.5701], ["N", 0.5004, 0.8308, 0.5701], ["N", 0.5002, 0.3283, 0.5691], ["N", 0.6696, 0.6685, 0.5697], ["N", 0.8351, 0.0011, 0.5683], ["N", 0.6713, 0.1662, 0.5696], ["N", 0.8309, 0.4967, 0.5687], ["N", 0.0032, 0.832, 0.5692], ["N", 0.0079, 0.3396, 0.5702], ["Ga", 0.167, 0.6676, 0.5289], ["Ga", 0.3325, 0.0001, 0.5283], ["Ga", 0.1671, 0.1674, 0.5293], ["Ga", 0.3331, 0.4999, 0.5296], ["Ga", 0.4998, 0.8313, 0.5288], ["Ga", 0.4998, 0.3323, 0.529], ["Ga", 0.6674, 0.6672, 0.5292], ["Ga", 0.8337, 0.0001, 0.5286], ["Ga", 0.6687, 0.168, 0.5286], ["Ga", 0.8329, 0.4997, 0.5287], ["Ga", 0.0005, 0.833, 0.5291], ["Ga", 0.0022, 0.3348, 0.5295], ["N", 0.0, 0.5, 0.5155], ["N", 0.1667, 0.8333, 0.5155], ["N", 0.0, 0.0, 0.5155], ["N", 0.1667, 0.3333, 0.5155], ["N", 0.3333, 0.6667, 0.5155], ["N", 0.3333, 0.1667, 0.5155], ["N", 0.5, 0.5, 0.5155], ["N", 0.6667, 0.8333, 0.5155], ["N", 0.5, 0.0, 0.5155], ["N", 0.6667, 0.3333, 0.5155], ["N", 0.8333, 0.6667, 0.5155], ["N", 0.8333, 0.1667, 0.5155], ["Ga", 0.0, 0.5, 0.4749], ["Ga", 0.1667, 0.8333, 0.4749], ["Ga", 0.0, 0.0, 0.4749], ["Ga", 0.1667, 0.3333, 0.4749], ["Ga", 0.3333, 0.6667, 0.4749], ["Ga", 0.3333, 0.1667, 0.4749], ["Ga", 0.5, 0.5, 0.4749], ["Ga", 0.6667, 0.8333, 0.4749], ["Ga", 0.5, 0.0, 0.4749], ["Ga", 0.6667, 0.3333, 0.4749], ["Ga", 0.8333, 0.6667, 0.4749], ["Ga", 0.8333, 0.1667, 0.4749], ["N", 0.1667, 0.6667, 0.4616], ["N", 0.3333, 1.0, 0.4616], ["N", 0.1667, 0.1667, 0.4616], ["N", 0.3333, 0.5, 0.4616], ["N", 0.5, 0.8333, 0.4616], ["N", 0.5, 0.3333, 0.4616], ["N", 0.6667, 0.6667, 0.4616], ["N", 0.8333, 1.0, 0.4616], ["N", 0.6667, 0.1667, 0.4616], ["N", 0.8333, 0.5, 0.4616], ["N", 0.0, 0.8333, 0.4616], ["N", 1.0, 0.3333, 0.4616], ["Ga", 0.1667, 0.6667, 0.4209], ["Ga", 0.3333, 1.0, 0.4209], ["Ga", 0.1667, 0.1667, 0.4209], ["Ga", 0.3333, 0.5, 0.4209], ["Ga", 0.5, 0.8333, 0.4209], ["Ga", 0.5, 0.3333, 0.4209], ["Ga", 0.6667, 0.6667, 0.4209], ["Ga", 0.8333, 1.0, 0.4209], ["Ga", 0.6667, 0.1667, 0.4209], ["Ga", 0.8333, 0.5, 0.4209], ["Ga", 0.0, 0.8333, 0.4209], ["Ga", 1.0, 0.3333, 0.4209], ["N", 0.0, 0.5, 0.4076], ["N", 0.1667, 0.8333, 0.4076], ["N", 0.0, 0.0, 0.4076], ["N", 0.1667, 0.3333, 0.4076], ["N", 0.3333, 0.6667, 0.4076], ["N", 0.3333, 0.1667, 0.4076], ["N", 0.5, 0.5, 0.4076], ["N", 0.6667, 0.8333, 0.4076], ["N", 0.5, 0.0, 0.4076], ["N", 0.6667, 0.3333, 0.4076], ["N", 0.8333, 0.6667, 0.4076], ["N", 0.8333, 0.1667, 0.4076], ["Ga", 0.0, 0.5, 0.367], ["Ga", 0.1667, 0.8333, 0.367], ["Ga", 0.0, 0.0, 0.367], ["Ga", 0.1667, 0.3333, 0.367], ["Ga", 0.3333, 0.6667, 0.367], ["Ga", 0.3333, 0.1667, 0.367], ["Ga", 0.5, 0.5, 0.367], ["Ga", 0.6667, 0.8333, 0.367], ["Ga", 0.5, 0.0, 0.367], ["Ga", 0.6667, 0.3333, 0.367], ["Ga", 0.8333, 0.6667, 0.367], ["Ga", 0.8333, 0.1667, 0.367], ["N", 0.1667, 0.6667, 0.3537], ["N", 0.3333, 1.0, 0.3537], ["N", 0.1667, 0.1667, 0.3537], ["N", 0.3333, 0.5, 0.3537], ["N", 0.5, 0.8333, 0.3537], ["N", 0.5, 0.3333, 0.3537], ["N", 0.6667, 0.6667, 0.3537], ["N", 0.8333, 1.0, 0.3537], ["N", 0.6667, 0.1667, 0.3537], ["N", 0.8333, 0.5, 0.3537], ["N", 0.0, 0.8333, 0.3537], ["N", 1.0, 0.3333, 0.3537], ["H", 0.3333, 1.0, 0.3325], ["H", 0.1667, 0.1667, 0.3325], ["H", 0.3333, 0.5, 0.3325], ["H", 0.5, 0.8333, 0.3325], ["H", 0.6667, 0.6667, 0.3325], ["H", 0.6667, 0.1667, 0.3325], ["H", 0.8333, 0.5, 0.3325], ["H", 0.0, 0.8333, 0.3325], ["H", 1.0, 0.3333, 0.3325], ["Ga", 0.9998, 0.5054, 0.0053], ["Ga", 0.1645, 0.8355, 0.9996], ["Ga", 0.9829, 0.9867, 0.997], ["Ga", 0.1622, 0.3318, 0.0039], ["Ga", 0.3184, 0.6583, 0.9995], ["Ga", 0.3361, 0.1681, 0.9989], ["Ga", 0.5007, 0.5016, 0.9993], ["Ga", 0.6584, 0.8361, 0.9989], ["Ga", 0.4916, 0.9974, 0.9998], ["Ga", 0.672, 0.3517, 0.9996], ["Ga", 0.8265, 0.661, 0.9995], ["Ga", 0.837, 0.1705, 0.0007], ["N", 0.1649, 0.6719, 0.015], ["N", 0.3309, 0.0015, 0.014], ["N", 0.1592, 0.1604, 0.0104], ["N", 0.3324, 0.4977, 0.0129], ["N", 0.4874, 0.8268, 0.0131], ["N", 0.5001, 0.336, 0.0134], ["N", 0.6657, 0.6719, 0.0124], ["N", 0.8272, 0.9992, 0.0136], ["N", 0.6664, 0.1731, 0.0104], ["N", 0.8349, 0.5034, 0.0165], ["N", 0.9944, 0.8283, 0.0127], ["N", 0.001, 0.338, 0.0149], ["Ga", 0.168, 0.6691, 0.0547], ["Ga", 0.333, 0.9997, 0.0539], ["Ga", 0.1652, 0.1637, 0.0531], ["Ga", 0.3347, 0.5011, 0.054], ["Ga", 0.4984, 0.8323, 0.0535], ["Ga", 0.5003, 0.3336, 0.0537], ["Ga", 0.6674, 0.6682, 0.0533], ["Ga", 0.8327, 0.9989, 0.0536], ["Ga", 0.6663, 0.168, 0.0528], ["Ga", 0.8327, 0.5006, 0.0557], ["Ga", 0.9994, 0.8322, 0.0532], ["Ga", 0.9995, 0.3334, 0.0553], ["N", 0.0, 0.5, 0.0672], ["N", 0.1667, 0.8333, 0.0672], ["N", 0.0, 0.0, 0.0672], ["N", 0.1667, 0.3333, 0.0672], ["N", 0.3333, 0.6667, 0.0672], ["N", 0.3333, 0.1667, 0.0672], ["N", 0.5, 0.5, 0.0672], ["N", 0.6667, 0.8333, 0.0672], ["N", 0.5, 0.0, 0.0672], ["N", 0.6667, 0.3333, 0.0672], ["N", 0.8333, 0.6667, 0.0672], ["N", 0.8333, 0.1667, 0.0672], ["Ga", 0.0, 0.5, 0.1079], ["Ga", 0.1667, 0.8333, 0.1079], ["Ga", 0.0, 0.0, 0.1079], ["Ga", 0.1667, 0.3333, 0.1079], ["Ga", 0.3333, 0.6667, 0.1079], ["Ga", 0.3333, 0.1667, 0.1079], ["Ga", 0.5, 0.5, 0.1079], ["Ga", 0.6667, 0.8333, 0.1079], ["Ga", 0.5, 0.0, 0.1079], ["Ga", 0.6667, 0.3333, 0.1079], ["Ga", 0.8333, 0.6667, 0.1079], ["Ga", 0.8333, 0.1667, 0.1079], ["N", 0.1667, 0.6667, 0.1212], ["N", 0.3333, 1.0, 0.1212], ["N", 0.1667, 0.1667, 0.1212], ["N", 0.3333, 0.5, 0.1212], ["N", 0.5, 0.8333, 0.1212], ["N", 0.5, 0.3333, 0.1212], ["N", 0.6667, 0.6667, 0.1212], ["N", 0.8333, 1.0, 0.1212], ["N", 0.6667, 0.1667, 0.1212], ["N", 0.8333, 0.5, 0.1212], ["N", 0.0, 0.8333, 0.1212], ["N", 1.0, 0.3333, 0.1212], ["Ga", 0.1667, 0.6667, 0.1618], ["Ga", 0.3333, 1.0, 0.1618], ["Ga", 0.1667, 0.1667, 0.1618], ["Ga", 0.3333, 0.5, 0.1618], ["Ga", 0.5, 0.8333, 0.1618], ["Ga", 0.5, 0.3333, 0.1618], ["Ga", 0.6667, 0.6667, 0.1618], ["Ga", 0.8333, 1.0, 0.1618], ["Ga", 0.6667, 0.1667, 0.1618], ["Ga", 0.8333, 0.5, 0.1618], ["Ga", 0.0, 0.8333, 0.1618], ["Ga", 1.0, 0.3333, 0.1618], ["N", 0.0, 0.5, 0.1751], ["N", 0.1667, 0.8333, 0.1751], ["N", 0.0, 0.0, 0.1751], ["N", 0.1667, 0.3333, 0.1751], ["N", 0.3333, 0.6667, 0.1751], ["N", 0.3333, 0.1667, 0.1751], ["N", 0.5, 0.5, 0.1751], ["N", 0.6667, 0.8333, 0.1751], ["N", 0.5, 0.0, 0.1751], ["N", 0.6667, 0.3333, 0.1751], ["N", 0.8333, 0.6667, 0.1751], ["N", 0.8333, 0.1667, 0.1751], ["Ga", 0.0, 0.5, 0.2158], ["Ga", 0.1667, 0.8333, 0.2158], ["Ga", 0.0, 0.0, 0.2158], ["Ga", 0.1667, 0.3333, 0.2158], ["Ga", 0.3333, 0.6667, 0.2158], ["Ga", 0.3333, 0.1667, 0.2158], ["Ga", 0.5, 0.5, 0.2158], ["Ga", 0.6667, 0.8333, 0.2158], ["Ga", 0.5, 0.0, 0.2158], ["Ga", 0.6667, 0.3333, 0.2158], ["Ga", 0.8333, 0.6667, 0.2158], ["Ga", 0.8333, 0.1667, 0.2158], ["N", 0.1667, 0.6667, 0.2291], ["N", 0.3333, 1.0, 0.2291], ["N", 0.1667, 0.1667, 0.2291], ["N", 0.3333, 0.5, 0.2291], ["N", 0.5, 0.8333, 0.2291], ["N", 0.5, 0.3333, 0.2291], ["N", 0.6667, 0.6667, 0.2291], ["N", 0.8333, 1.0, 0.2291], ["N", 0.6667, 0.1667, 0.2291], ["N", 0.8333, 0.5, 0.2291], ["N", 0.0, 0.8333, 0.2291], ["N", 1.0, 0.3333, 0.2291], ["H", 0.3333, 1.0, 0.2503], ["H", 0.1667, 0.1667, 0.2503], ["H", 0.3333, 0.5, 0.2503], ["H", 0.5, 0.8333, 0.2503], ["H", 0.6667, 0.6667, 0.2503], ["H", 0.6667, 0.1667, 0.2503], ["H", 0.8333, 0.5, 0.2503], ["H", 0.0, 0.8333, 0.2503], ["H", 1.0, 0.3333, 0.2503], ["O", 0.2177, 0.0621, 0.8662], ["O", 0.9774, 0.6428, 0.6595], ["O", 0.9162, 0.8916, 0.9637], ["O", 0.1247, 0.5332, 0.7572], ["B", 0.4471, 0.4735, 0.8567], ["O", 0.024, 0.6659, 0.8041], ["B", 0.6889, 0.8552, 0.7809], ["N", 0.9031, 0.0421, 0.9273], ["O", 0.2992, 0.7998, 0.7277], ["O", 0.5772, 0.2914, 0.7299], ["B", 0.8692, 0.5199, 0.951], ["O", 0.8221, 0.8095, 0.8514], ["N", 0.8334, 0.4658, 0.7255], ["O", 0.3849, 0.519, 0.6513], ["B", 0.5978, 0.365, 0.8525], ["B", 0.5047, 0.5504, 0.638], ["B", 0.4873, 0.7041, 0.8775], ["O", 0.8181, 0.5407, 0.7761], ["B", 0.1129, 0.5449, 0.9513], ["O", 0.0014, 0.5539, 0.6192], ["O", 0.4843, 0.975, 0.9612], ["O", 0.8659, 0.8097, 0.9169], ["B", 0.7462, 0.7915, 0.6879], ["O", 0.6336, 0.8719, 0.9628], ["N", 0.748, 0.5081, 0.9652], ["B", 0.0873, 0.3058, 0.6759], ["O", 0.4948, 0.2479, 0.8417], ["B", 0.6319, 0.5129, 0.9484], ["O", 0.9529, 0.2417, 0.901], ["O", 0.6213, 0.6692, 0.646], ["O", 0.9632, 0.2345, 0.7584], ["N", 0.3467, 0.3719, 0.8394], ["B", 0.9814, 0.5011, 0.9094], ["O", 0.3019, 0.7897, 0.7988], ["O", 0.6211, 0.7565, 0.7007], ["O", 0.3651, 0.161, 0.9624], ["O", 0.7263, 0.3763, 0.8563], ["Hf", 0.3027, 0.9989, 0.9388], ["O", 0.2949, 0.8069, 0.6729], ["O", 0.1862, 0.0249, 0.6716], ["O", 0.1726, 0.0241, 0.9148], ["B", 0.8984, 0.9133, 0.936], ["B", 0.9164, 0.2871, 0.8229], ["O", 0.6413, 0.5288, 0.9206], ["O", 0.3154, 0.1158, 0.6217], ["B", 0.9358, 0.3066, 0.8783], ["O", 0.2564, 0.9501, 0.7561], ["O", 0.3489, 0.189, 0.7466], ["O", 0.4111, 0.985, 0.9058], ["O", 0.5853, 0.7835, 0.7953], ["B", 0.9703, 0.1262, 0.9038], ["Hf", 0.1393, 0.1253, 0.6435], ["B", 0.2729, 0.714, 0.7038], ["O", 0.9836, 0.5199, 0.9656], ["O", 0.8297, 0.7418, 0.6976], ["O", 0.2221, 0.5668, 0.9666], ["O", 0.745, 0.9807, 0.8518], ["B", 0.7005, 0.8102, 0.6424], ["B", 0.874, 0.1719, 0.6458], ["O", 0.8894, 0.1901, 0.6184], ["O", 0.2142, 0.3176, 0.6221], ["O", 0.2184, 0.3013, 0.6718], ["O", 0.9855, 0.175, 0.6606], ["Hf", 0.7505, 0.6593, 0.8908], ["B", 0.3217, 0.9937, 0.6301], ["B", 0.2978, 0.9008, 0.8015], ["B", 0.4239, 0.8875, 0.8943], ["B", 0.8841, 0.8304, 0.8236], ["O", 0.4219, 0.5677, 0.8704], ["O", 0.052, 0.1061, 0.8855], ["B", 0.8712, 0.5651, 0.75], ["O", 0.1628, 0.8939, 0.7106], ["O", 0.2341, 0.4804, 0.8128], ["O", 0.1287, 0.6166, 0.6981], ["O", 0.1355, 0.4322, 0.6558], ["O", 0.3014, 0.0132, 0.8086], ["B", 0.4281, 0.9006, 0.6637], ["O", 0.9791, 0.6952, 0.7432], ["O", 0.0441, 0.3233, 0.7014], ["N", 0.4269, 0.7815, 0.8845], ["O", 0.8367, 0.7082, 0.8096], ["O", 0.9187, 0.1889, 0.9666], ["B", 0.2381, 0.8744, 0.7329], ["B", 0.8467, 0.476, 0.8687], ["B", 0.8448, 0.1082, 0.9446], ["O", 0.165, 0.2327, 0.8094], ["O", 0.2953, 0.6601, 0.6207], ["O", 0.3827, 0.111, 0.7029], ["B", 0.4385, 0.1984, 0.7261], ["O", 0.5211, 0.5043, 0.9622], ["B", 0.2454, 0.0143, 0.6945], ["N", 0.9412, 0.4386, 0.8827], ["O", 0.2161, 0.8648, 0.6213], ["O", 0.7877, 0.8768, 0.6645], ["O", 0.6792, 0.3521, 0.6854], ["B", 0.737, 0.8603, 0.8589], ["O", 0.5773, 0.4773, 0.8623], ["O", 0.6684, 0.3098, 0.6204], ["O", 0.5343, 0.8855, 0.6751], ["O", 0.7673, 0.1687, 0.6604], ["O", 0.1167, 0.0587, 0.7624], ["O", 0.9637, 0.9606, 0.8152], ["N", 0.4439, 0.0126, 0.6454], ["Hf", 0.6228, 0.2137, 0.6544], ["Hf", 0.9641, 0.6776, 0.702], ["B", 0.2532, 0.4036, 0.6486], ["O", 0.8864, 0.529, 0.9233], ["B", 0.8973, 0.641, 0.7966], ["O", 0.9624, 0.4028, 0.8095], ["B", 0.6935, 0.368, 0.7133], ["O", 0.7102, 0.0872, 0.9404], ["O", 0.5111, 0.4667, 0.6183], ["O", 0.0059, 0.9926, 0.6188], ["B", 0.2357, 0.0662, 0.7554], ["Hf", 0.1637, 0.6266, 0.6501], ["O", 0.8735, 0.6089, 0.8717], ["O", 0.1807, 0.84, 0.962], ["Hf", 0.9848, 0.0984, 0.7821], ["O", 0.1006, 0.5275, 0.9234], ["B", 0.9311, 0.6168, 0.6322], ["B", 0.8323, 0.1056, 0.8401], ["Hf", 0.9909, 0.3842, 0.7339], ["B", 0.6059, 0.9728, 0.9538], ["N", 0.9038, 0.242, 0.8518], ["B", 0.5108, 0.7722, 0.6924], ["O", 0.8503, 0.6569, 0.62], ["O", 0.8536, 0.1423, 0.8116], ["Hf", 0.2929, 0.165, 0.8323], ["O", 0.3788, 0.6784, 0.701], ["O", 0.8027, 0.9361, 0.7676], ["B", 0.1474, 0.0611, 0.8894], ["O", 0.6899, 0.8769, 0.6198], ["B", 0.2462, 0.3708, 0.8205], ["Hf", 0.1426, 0.5775, 0.796], ["O", 0.6395, 0.768, 0.8782]]}, "definitions": "The barrier for holes is the channel's valence edge less the insulator's, and that for electrons is the insulator's conduction edge less the channel's. By our own rule, the glass's valence edge passes over one filled level for every 20 anions, which in oxides usually puts it 0.2 to 0.7 eV under the highest, and with nitrogen can put it further. Its conduction edge passes over up to as many empty levels that are spread over fewer than ten atoms.", "run_times": ["r²SCAN and HSE06 on the channel's crystal (4 atoms): 11 s on 16 vCPUs (Intel Xeon).", "melt, quench and vibrations of the glass with PET-MAD, 6 runs (126 atoms): 2,631 to 3,437 s each on 4 vCPUs (AMD EPYC).", "r²SCAN relaxation of the glass in the DFT code, 6 runs (126 atoms): 269 to 983 s each on 16 vCPUs (AMD EPYC, Intel Xeon).", "levels of the glass in the DFT code, once with HSE06 and twice with dielectric-dependent PBE0, 6 runs (126 atoms): 377 to 813 s each on 16 vCPUs (AMD EPYC, Intel Xeon).", "melt and quench of the insulator on the channel with PET-MAD, 10 runs (303 atoms): 735 to 3,627 s each on 16 vCPUs (AMD EPYC, Intel Xeon).", "r²SCAN relaxation of the stack in the DFT code, 10 runs (393 atoms): 541 to 1,406 s each on 16 vCPUs (AMD EPYC, Intel Xeon)."]}